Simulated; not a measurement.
{"formula": "C7H11N3O4", "space_group": "P2_1", "property": "relaxed structure and formation energy", "method": {"name": "r²SCAN+rVV10", "program": "dft", "known_error": "On molecular and organic crystals with hydrogen in our tests, none with a Hubbard U, it put 14 formation energies 0.1 eV per atom below their measured enthalpies, and made volumes 5% too small, on average. Its competing phases and elements may have used any of our builds. Put on one zero, their energies agreed within 0.13 meV per atom in nine of ten, but about one magnetic run in fifty ended in another state."}, "notes": ["The hull is built from a list of measured and predicted phases of these elements, in the same method. Most of those were relaxed by a learned potential and then loosely by DFT, which in a few left the potential's cell as it was.", "The formation energy leaves out zero-point energy, which matters with so much hydrogen.", "The cohesive energy is relative to free atoms, and not to free molecules.", "An organic compound can lie far above the hull and still keep, since its bonds change only over high barriers.", "The groups are judged by their atoms' distances, and leave out bonds to metals.", "A label such as C1 counts that element's sites, in the structure's order.", "The formation energy is relative to graphite, H₂ molecules, O₂ molecules and N₂ molecules.", "Our list of phases has no other structure of this formula, so none was compared.", "In a crystal of molecules, the gap in r²SCAN+rVV10 was typically 35 to 45% narrower than by G₀W₀ in our tests."], "structure": {"cell": {"a": 4.472, "b": 9.732, "c": 10.308, "beta": 91.51}, "sites": [["C", "2a", 0.0619, 0, 0.2742], ["C", "2a", 0.0184, 0.6398, 0.7806], ["C", "2a", 0.1249, 0.6633, 0.0958], ["C", "2a", 0.2138, 0.6288, 0.902], ["C", "2a", 0.2474, 0.7574, 0.9879], ["C", "2a", 0.354, 0.6163, 0.1958], ["C", "2a", 0.4206, 0.172, 0.6015], ["H", "2a", 0.074, 0.2022, 0.8575], ["H", "2a", 0.1777, 0.9406, 0.2012], ["H", "2a", 0.184, 0.1971, 0.1957], ["H", "2a", 0.0861, 0.8373, 0.9614], ["H", "2a", 0.2095, 0.0092, 0.3597], ["H", "2a", 0.1393, 0.4443, 0.6988], ["H", "2a", 0.1939, 0.1673, 0.6373], ["H", "2a", 0.4476, 0.3924, 0.045], ["H", "2a", 0.4269, 0.5782, 0.8824], ["H", "2a", 0.4423, 0.2547, 0.5317], ["H", "2a", 0.4805, 0.074, 0.5586], ["O", "2a", 0.0569, 0.5569, 1.0036], ["O", "2a", 0.3694, 0.7043, 0.2944], ["O", "2a", 0.4681, 0.3123, 0.9888], ["O", "2a", 0.4949, 0.013, 0.8122], ["N", "2a", 0.0393, 0.4173, 0.4046], ["N", "2a", 0.0637, 0.8221, 0.6421], ["N", "2a", 0.193, 0.7209, 0.6855]], "relaxed_in": "r²SCAN+rVV10", "before_relaxation": {"source": "a measured one from the Crystallography Open Database", "space_group": "P2_1", "cell": {"a": 4.632, "b": 9.857, "c": 10.631, "beta": 92.08}, "sites": [["C", "2a", 0.0152, 0, 0.2759], ["C", "2a", 0.052, 0.6378, 0.7813], ["C", "2a", 0.1433, 0.6542, 0.0868], ["C", "2a", 0.243, 0.6265, 0.9002], ["C", "2a", 0.2638, 0.7504, 0.9873], ["C", "2a", 0.3608, 0.6111, 0.1887], ["C", "2a", 0.4382, 0.171, 0.6117], ["H", "2a", 0.034, 0.1871, 0.8796], ["H", "2a", 0.108, 0.9441, 0.211], ["H", "2a", 0.126, 0.1881, 0.2011], ["H", "2a", 0.13, 0.821, 0.9643], ["H", "2a", 0.145, 0.0131, 0.351], ["H", "2a", 0.176, 0.4651, 0.704], ["H", "2a", 0.239, 0.1671, 0.641], ["H", "2a", 0.431, 0.3731, 0.019], ["H", "2a", 0.433, 0.5862, 0.8834], ["H", "2a", 0.466, 0.2471, 0.556], ["H", "2a", 0.495, 0.0861, 0.576], ["O", "2a", 0.0979, 0.5484, 0.9949], ["O", "2a", 0.359, 0.6976, 0.2847], ["O", "2a", 0.4587, 0.301, 0.9828], ["O", "2a", 0.4853, 0.013, 0.8166], ["N", "2a", 0.0334, 0.406, 0.4016], ["N", "2a", 0.0773, 0.8164, 0.6462], ["N", "2a", 0.2184, 0.7218, 0.6933]]}}, "values": {"formation_energy_eV_per_atom": -0.257, "energy_above_hull_meV_per_atom": 355, "cohesive_energy_eV_per_atom": 4.47, "band_gap_eV": 4.27, "gap_is_direct": false, "least_direct_gap_eV": 4.38, "density_g_per_cm3": 1.49, "volume_Å3_per_atom": 8.97, "magnetic_order": "none", "covalent_groups_of_non_metals_per_formula_unit": {"C7H11N3O4": 1}, "dimensions_of_bonding": 0, "is_polar": true, "nearest_neighbours_Å": {"H–O": 0.98, "C–H": 1.09, "N–N": 1.14, "C–O": 1.21}, "neighbours": {"C1": "3 H at 1.09 Å and 1 C at 1.51 Å", "C2": "1 H at 1.10 Å, 1 N at 1.49 Å and 2 C at 1.51 Å", "C3, C4 and C5": "1 H at 1.09 to 1.10 Å, 1 O at 1.39 to 1.45 Å and 2 C at 1.51 to 1.55 Å", "C6": "2 O at 1.21 and 1.33 Å (125° apart) and 1 C at 1.51 Å", "C7": "3 H at 1.09 Å and 1 O at 1.44 Å", "H1, H2, H3, H4, H5, H6, H7, H9, H10 and H11": "1 C at 1.09 to 1.10 Å", "H8": "1 O at 0.98 Å, facing 1 O at 1.90 Å (O–H···O 160°)", "O1 and O2": "2 C at 1.33 to 1.45 Å (92 to 117° apart)", "O3": "1 H at 0.98 Å and 1 C at 1.39 Å", "O4": "1 C at 1.21 Å", "N1": "1 N at 1.14 Å", "N2": "2 N at 1.14 and 1.22 Å (175° apart)", "N3": "1 N at 1.22 Å and 1 C at 1.49 Å (N–N–C 115°)"}, "lowest_mixture_of_other_formulas": [{"formula": "NH4CH2O2N", "space_group": "Ibam", "share_of_atoms": 0.44, "formation_energy_eV_per_atom": -0.731, "structure_is_from": "the Materials Project"}, {"formula": "(NH4)2CO3·H2O", "space_group": "Pnma", "share_of_atoms": 0.34, "formation_energy_eV_per_atom": -0.855, "structure_is_from": "OQMD"}, {"formula": "C", "share_of_atoms": 0.22}], "energy_above_that_mixture_meV_per_atom": 355}, "measured": ["Measured at 185 K: a = 4.632 Å, b = 9.857 Å, c = 10.631 Å and β = 92.08° (Watkin et al., Acta Crystallographica E, 2004; COD 2204176). The relaxed volume is 7.5% smaller. In the measured cell, the relaxed fractional coordinates put every atom but H within 0.23 Å of its measured place, and every H within 0.36 Å. A measured place of H is often rough, above all where it was found with X-rays, which hardly see H and put it too near the atom that it is bonded to."], "notes_on_the_results": {"notes": ["DFT reaches this structure both by itself and after a learned potential has taken the relaxation's first steps. No distortion of lower symmetry was looked for, except any that an order of spins or orbitals brings, so the crystal may be unstable against one.", "Its volume ends 8% smaller than in the measured structure from which it began. The calculation leaves out thermal and zero-point expansion.", "The strongest bonds, judged by their lengths, form separate C₇H₁₁O₄N₃ groups, and the shortest contact between those is H–O at 1.90 Å. Between atoms other than H it is O–O at 2.83 Å.", "No moments survive from a start with parallel spins.", "The band gap is indirect, from the zone-boundary point k = (0.5, 0, 0) to Γ. The least direct gap lies at Γ. Here k is in the reciprocal axes of the conventional cell."]}, "run_times": {"relaxation_and_ground_state": ["The learned potential PET-MAD, first guess at the structure, which DFT may not use (50 atoms): 29 s on 4 vCPUs (Intel Xeon).", "r²SCAN+rVV10 single point, 2 runs (50 atoms, 20 k-points, spin-polarised): 13 to 15 s each on 16 vCPUs (AMD EPYC).", "r²SCAN+rVV10 relaxation, 4 runs (50 atoms): from 22 s (84 k-points, 2 steps) to 33 s (20 k-points, 13 steps) on 16 vCPUs, summing to 2.0 min.", "r²SCAN+rVV10 single point with band energies, 2 runs (50 atoms, 20 k-points): 15 s (bands at 26 k-points) and 30 s (bands at 62 k-points) on 16 vCPUs (AMD EPYC).", "Together these used 53 vCPU-minutes."]}}